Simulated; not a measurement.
{"formula": "MgAg3In", "space_group": "P2_1/c", "property": "relaxed structure and formation energy", "method": {"name": "r²SCAN", "program": "dft", "known_error": "On alloys and other crystals with few anions or none in our tests, it missed measured formation enthalpies by 0.05 eV per atom and volumes by 1.5% on average. Its competing phases and elements may have used any of our builds. Put on one zero, their energies agreed within 0.13 meV per atom in nine of ten, but about one magnetic run in fifty ended in another state."}, "notes": ["DFT took every step of the relaxation. No distortion of lower symmetry was looked for, except any that an order of spins or orbitals brings, so the crystal may be unstable against one.", "The hull is built from a list of measured and predicted phases of these elements, in the same method. Most of those were relaxed by a learned potential and then loosely by DFT, which in a few left the potential's cell as it was.", "In our tests the cohesive energies of 22 transition metals missed by 0.4 eV per atom on average, and a compound carries its elements' errors in proportion.", "The states at the Fermi level are averaged over about 0.1 eV.", "A label such as Ag1 counts that element's sites, in the structure's order.", "The formation energy is relative to hcp Mg, fcc Ag and tetragonal In.", "Our list of phases has no other structure of this formula, so none was compared."], "caution": "Some of these results are doubtful; see the notes after them.", "structure": {"cell": {"a": 7.398, "b": 5.676, "c": 9.29, "beta": 104.24}, "sites": [["Mg", "4e", 0.1521, 0.1782, 0.1755], ["Ag", "4e", 0.067, 0.6885, 0.1098], ["Ag", "4e", 0.3175, 0.0631, 0.4738], ["Ag", "4e", 0.4557, 0.6922, 0.7173], ["In", "4e", 0.2722, 0.5606, 0.4133]], "relaxed_in": "r²SCAN", "before_relaxation": {"source": "a calculated one from the Alexandria database", "space_group": "P2_1/c", "cell": {"a": 7.592, "b": 5.543, "c": 9.578, "beta": 104.3}, "sites": [["Mg", "4e", 0.1606, 0.1669, 0.1936], ["Ag", "4e", 0.058, 0.689, 0.1014], ["Ag", "4e", 0.3342, 0.1114, 0.4982], ["Ag", "4e", 0.4544, 0.6911, 0.7019], ["In", "4e", 0.2617, 0.6064, 0.4026]]}}, "values": {"formation_energy_eV_per_atom": -0.079, "energy_above_hull_meV_per_atom": 53, "cohesive_energy_eV_per_atom": 2.62, "band_gap_eV": 0.0, "states_at_fermi_level_per_eV_per_atom": 0.31, "unenhanced_sommerfeld_coefficient_mJ_per_K2_per_mol_of_atoms": 0.72, "density_g_per_cm3": 8.13, "volume_Å3_per_atom": 18.91, "magnetic_order": "none", "dimensions_of_bonding": 3, "is_polar": false, "nearest_neighbours_Å": {"Ag–Ag": 2.72, "Mg–Ag": 2.82, "Ag–In": 2.88}, "neighbours": {"Mg": "8 Ag at 2.82 to 3.03 Å and 3 In (1 at 3.07, 1 at 3.10 and 1 at 3.12 Å)", "Ag1": "4 Ag at 2.85 to 2.95 Å, 4 Mg at 2.85 to 2.99 Å and 3 In (1 at 2.94, 1 at 3.01 and 1 at 3.25 Å)", "Ag2": "7 Ag at 2.72 to 3.17 Å, 2 Mg at 2.82 and 2.88 Å and 2 In at 2.88 and 2.91 Å", "Ag3": "7 Ag at 2.88 to 3.17 Å, 3 In (1 at 2.89, 1 at 2.91 and 1 at 2.96 Å) and 2 Mg at 2.92 and 3.03 Å", "In": "8 Ag at 2.88 to 3.25 Å, 3 Mg (1 at 3.07, 1 at 3.10 and 1 at 3.12 Å) and 1 In at 3.43 Å"}, "lowest_mixture_of_other_formulas": [{"formula": "Mg3Ag7In2", "space_group": "I4/mmm", "share_of_atoms": 0.6, "formation_energy_eV_per_atom": -0.15, "structure_is_from": "Alexandria"}, {"formula": "Ag3In", "space_group": "Pmmn", "share_of_atoms": 0.2, "formation_energy_eV_per_atom": -0.054, "structure_is_by_analogy": true}, {"formula": "MgAg2In", "space_group": "Fm-3m", "share_of_atoms": 0.2, "formation_energy_eV_per_atom": -0.159, "structure_is_from": "the Materials Project"}], "energy_above_that_mixture_meV_per_atom": 53, "lower_form_from_a_second_start": {"space_group": "P2_1/c", "cell": {"a": 7.437, "b": 5.09, "c": 10.219, "beta": 105.52}, "sites": [["Mg", "4e", 0.1567, 0.2017, 0.2194], ["Ag", "4e", 0.047, 0.7322, 0.0774], ["Ag", "4e", 0.3487, 0.1665, 0.5235], ["Ag", "4e", 0.4463, 0.6648, 0.6794], ["In", "4e", 0.2614, 0.678, 0.3838]]}}, "notes_on_the_results": {"notes": ["Started from a learned potential's guess instead, DFT relaxes the crystal into another form, with space group P2_1/c and 18.64 Å³ per atom, which is 21 meV per atom lower, and which the energy above the hull doesn't count.", "Neighbours in that form: Mg has 8 Ag at 2.80 to 3.07 Å and 3 In (1 at 2.93, 1 at 3.01 and 1 at 3.14 Å). Ag1 has 4 Mg at 2.80 to 3.07 Å, 5 Ag at 2.83 to 3.18 Å and 3 In (1 at 2.89, 1 at 3.12 and 1 at 3.32 Å). Ag2 has 2 Mg at 2.83 and 3.06 Å, 3 In (1 at 2.85, 1 at 2.91 and 1 at 2.96 Å) and 7 Ag at 2.87 to 3.18 Å [anticuboctahedron]. Ag3 has 3 In (1 at 2.90, 1 at 2.97 and 1 at 2.99 Å), 7 Ag at 2.92 to 3.01 Å and 2 Mg at 2.93 and 2.96 Å [anticuboctahedron]. In has 9 Ag at 2.85 to 3.32 Å and 3 Mg (1 at 2.93, 1 at 3.01 and 1 at 3.14 Å). The shortest Mg–Mg distance is 3.62 Å.", "The other values and the later notes are of the crystal, and not of that form.", "No lower state came from starting with parallel spins."]}, "run_times": {"relaxation_and_ground_state": ["The learned potential PET-MAD, first guess at the structure, which DFT may not use (20 atoms): 10 s on 4 vCPUs (AMD EPYC).", "r²SCAN single point, 9 runs (20 atoms): from 14 s (96 k-points, light settings) to 41 s (240 k-points) on 16 vCPUs (Intel Xeon), summing to 3.7 min.", "r²SCAN single point (20 atoms, 24 k-points, spin-polarised): 40 s on 4 vCPUs (Intel Xeon).", "r²SCAN relaxation, 5 runs (20 atoms): from 24 s (40 k-points, 7 steps) to 67 s (240 k-points, 5 steps) on 16 vCPUs (Intel Xeon), summing to 4.2 min.", "r²SCAN single point with band energies (20 atoms, 120 k-points, bands at 198 k-points): 1.8 min on 16 vCPUs (Intel Xeon).", "Together these used 2.6 vCPU-hours."]}}